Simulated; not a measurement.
{"formula": "Co3(PO4)2", "space_group": "P2_1/c", "property": "electric field gradients and quadrupole couplings", "method": {"name": "r²SCAN+U (U = 2.3 eV on Co)", "program": "dft", "known_error": "In our tests on 74 crystals, none a known magnet or with a U, 83 quadrupole couplings lay typically 10% from the measured ones, but small ones can be far off, and in four salts with nearly degenerate d orbitals Fe's Mössbauer splittings were mostly 1.6 to 3 times too large."}, "notes": ["The gradients are for atoms at rest. Vzz is the tensor's principal value of largest size. A coupling is the size of eQVzz/h, for the isotope's tabulated quadrupole moment Q (Stone, IAEA, INDC(NDS)-0833, 2021). A site's number counts its element's sites in the structure's order.", "The gradients are those of the magnetic state, whose order, uneven filling of the orbitals or slight distortion can give a site a gradient or an asymmetry that the structure's symmetry forbids. Where it makes a site's atoms differ, the largest is given. An NQR line leaves out the hyperfine field of that order, which would split it.", "The remaining notes are on the crystal's structure and ground state.", "In our tests on oxides, the gap in r²SCAN with a U missed measured ones by 0.5 eV on average, and was about as often too wide as too narrow.", "r²SCAN+U can choose the wrong magnetic order, or give one to a crystal that really has none."], "caution": "The crystal's structure or ground state is in some doubt; see the notes after the results.", "structure": {"cell": {"a": 5.942, "b": 4.758, "c": 10.297, "beta": 91.35}, "sites": [["Co", "2a", 0, 0, 0], ["Co", "4e", 0.2636, 0.0166, 0.7253], ["P", "4e", 0.2428, 0.5718, 0.9034], ["O", "4e", 0.0302, 0.7237, 0.8403], ["O", "4e", 0.2251, 0.2509, 0.8974], ["O", "4e", 0.25, 0.6854, 0.043], ["O", "4e", 0.4354, 0.6833, 0.8204]], "relaxed_in": "r²SCAN+U (U = 2.3 eV on Co)", "starting_structure": "a calculated one from the Materials Project"}, "values": {"sites": {"Co1": {"Vzz_1e21_V_per_m2": -9.6, "asymmetry": 0.63, "Vzz_axis": "at 86° to its shortest bond (to O)", "isotope": "59Co", "quadrupole_coupling_size_MHz": 97.5, "highest_NQR_line_MHz": 20.0}, "Co2": {"Vzz_1e21_V_per_m2": -9.31, "asymmetry": 0.29, "isotope": "59Co", "quadrupole_coupling_size_MHz": 94.5, "highest_NQR_line_MHz": 20.1}, "P": {"Vzz_1e21_V_per_m2": 2.38, "asymmetry": 0.22}, "O1": {"Vzz_1e21_V_per_m2": 7.57, "asymmetry": 0.41, "isotope": "17O", "quadrupole_coupling_size_MHz": 4.69, "highest_NQR_line_MHz": 1.36}, "O2": {"Vzz_1e21_V_per_m2": 8.93, "asymmetry": 0.51, "isotope": "17O", "quadrupole_coupling_size_MHz": 5.52, "highest_NQR_line_MHz": 1.58}, "O3": {"Vzz_1e21_V_per_m2": 8.55, "asymmetry": 0.65, "isotope": "17O", "quadrupole_coupling_size_MHz": 5.29, "highest_NQR_line_MHz": 1.48}, "O4": {"Vzz_1e21_V_per_m2": 8.47, "asymmetry": 0.67, "isotope": "17O", "quadrupole_coupling_size_MHz": 5.24, "highest_NQR_line_MHz": 1.46}}}, "ground_state": {"method": "r²SCAN+U", "program": "dft", "energy_above_hull_meV_per_atom": 5, "magnetic_order": "ferrimagnetic", "kind_of_order_is_decided_in_this_method": false}, "notes_on_the_results": {"notes": ["By Löwdin's projections, Co1's d orbitals hold 7.23 electrons, and dxy + dx²−y² − (dxz + dyz)/2 − dz² is −0.28, with z along the axis of Vzz; Co2's d orbitals hold 7.21 electrons, and dxy + dx²−y² − (dxz + dyz)/2 − dz² is −0.30, with z along the axis of Vzz. These counts move charge from anions to cations, so they compare only between sites with like neighbours, and to about 0.03 electron. A positive imbalance makes Vzz more positive, but uneven p orbitals, which aren't counted, often outweigh it.", "The remaining notes are on the crystal's structure and ground state.", "The crystal lies 5 meV per atom above another structure of this formula, a measured one (COD 1536087) in space group P2_1/c too but with its atoms arranged differently.", "The magnetic order is undecided, since the lowest states are too close to rank with confidence.", "The gap depends on the order: in r²SCAN+U and on the same k-points, another state, with opposed spins and no net moment, has a gap that is 0.09 eV wider.", "The electrons with a U may settle in several states, and this is the lowest that a search found in this cell."]}, "run_times": {"this_property": ["r²SCAN+U single point with electric field gradients (26 atoms, 128 k-points, spin-polarised): 1.7 min on 16 vCPUs (AMD EPYC).", "r²SCAN+U single point (26 atoms, 128 k-points, spin-polarised): 2.2 min on 16 vCPUs (AMD EPYC).", "Together these used 61 vCPU-minutes."]}}